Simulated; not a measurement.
{"formula": "La2YbRhO6", "space_group": "P2_1/c", "property": "Bader charges", "method": {"name": "r²SCAN, with Bader's analysis of the density", "program": "our DFT code", "known_error": "In our tests on over 100 crystals, our DFT code's and VASP's mean charges of an element differed by 0.01 e in the median, and by about 0.3 e at most, in perchlorates, where our DFT code's match a calculation with all the electrons."}, "notes": ["A Bader charge is not an oxidation state: in a salt it's usually smaller, and in an alloy it also counts how the atoms share the space.", "Our own script averages the atoms' charges, and gives any maximum of the density on a bond between two like atoms of a non-metal or metalloid to those atoms.", "The values leave out spin–orbit coupling.", "The remaining notes are on the crystal's structure and ground state.", "r²SCAN binds trivalent Yb too weakly, by about 0.6 eV for each Yb atom beyond its usual error, and divalent YbCl₂ by 0.4, in our tests against measurement. It also puts Yb's filled 4f levels too high, which narrows the gap of a compound of divalent Yb or closes it.", "Beside the open 4f shell of trivalent Ce, Eu or Yb, the gap in r²SCAN usually opens at the 4f levels, and was 4 to 8 times too narrow in our tests on five oxides.", "r²SCAN can choose the wrong magnetic order, or give one to a crystal that really has none."], "caution": "The crystal's structure or ground state is in some doubt; see the notes after the results.", "structure": {"cell": {"a": 5.701, "b": 5.844, "c": 9.858, "beta": 124.52}, "sites": [["La", "4e", 0.2659, 0.0517, 0.7515], ["Yb", "2a", 0, 0, 0], ["Rh", "2d", 0.5, 0, 0.5], ["O", "4e", 0.1565, 0.032, 0.2592], ["O", "4e", 0.2637, 0.6963, 0.0545], ["O", "4e", 0.3623, 0.2087, 0.053]], "relaxed_in": "r²SCAN", "starting_structure": "a calculated one from the Open Quantum Materials Database"}, "values": {"mean_charges_e": {"La": 2.13, "Yb": 2.04, "Rh": 1.36, "O": -1.28}, "mean_basin_volumes_Å3": {"La": 18.2, "Yb": 11.5, "Rh": 11.7, "O": 12.6}}, "ground_state": {"method": "r²SCAN", "program": "our DFT code", "energy_above_hull_meV_per_atom": 10, "magnetic_order": "ferromagnetic", "kind_of_order_is_decided_in_this_method": false}, "notes_on_the_results": {"notes": ["The remaining notes are on the crystal's structure and ground state.", "The magnetic order is undecided, since the lowest states are too close to rank with confidence."]}, "run_times": {"this_property": ["Our DFT code, r²SCAN single point with Bader charges (20 atoms, 160 k-points, spin-polarised): 3.5 min on 16 vCPUs (AMD EPYC)."]}}